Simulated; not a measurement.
{"formula": "PrCu3Mn4O12", "space_group": "Im-3", "property": "Bader charges", "method": {"name": "r²SCAN+U (U = 3 eV on Cu and 1.7 eV on Mn), with Bader's analysis of the density", "program": "our DFT code", "known_error": "In our tests on ten compounds of lanthanides with 4f in the core, our DFT code's charge on the lanthanide was 0.03 to 0.08 e higher than VASP's, and no other element's differed by more."}, "notes": ["A Bader charge is not an oxidation state: in a salt it's usually smaller, and in an alloy it also counts how the atoms share the space.", "Our own script averages the atoms' charges, and gives any maximum of the density on a bond between two like atoms of a non-metal or metalloid to those atoms.", "Electrons between the atoms, as in an electride, count as an atom's unless the density has a maximum there.", "The remaining notes are on the crystal's structure and ground state.", "Pr is calculated as trivalent, with its 4f electrons held in the core, so their moment and levels are left out. Its PAW file is pslibrary's, regenerated with an added f projector that was set by agreement with VASP.", "r²SCAN+U can choose the wrong magnetic order, or give one to a crystal that really has none."], "caution": "The crystal's structure or ground state is in some doubt; see the notes after the results.", "structure": {"cell": {"a": 7.309}, "sites": [["Pr", "2a", 0, 0, 0], ["Cu", "6b", 0, 0.5, 0.5], ["Mn", "8c", 0.25, 0.25, 0.25], ["O", "24g", 0, 0.1812, 0.301]], "relaxed_in": "r²SCAN+U (U = 3 eV on Cu and 1.7 eV on Mn)", "starting_structure": "a calculated one from the Materials Project"}, "values": {"mean_charges_e": {"Pr": 2.22, "Cu": 1.23, "Mn": 1.97, "O": -1.15}, "mean_basin_volumes_Å3": {"Pr": 14.3, "Cu": 9.4, "Mn": 6.8, "O": 10.5}}, "ground_state": {"method": "r²SCAN+U", "program": "our DFT code", "energy_above_hull_meV_per_atom": 0, "magnetic_order_without_4f_moments": "ferrimagnetic"}, "notes_on_the_results": {"notes": ["The remaining notes are on the crystal's structure and ground state.", "The crystal comes out as a metal with its U, which suits insulators: a U favours moments, and an order of charges or orbitals that would open a gap can be missed."]}, "run_times": {"this_property": ["Our DFT code, r²SCAN+U single point with Bader charges (20 atoms, 8×8×8 k-mesh, spin-polarised): 25 s on 16 vCPUs (AMD EPYC)."]}}